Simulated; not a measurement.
{"formula": "Ba2NdCu2NbO8", "space_group": "P4/mmm", "property": "refractive index and optical absorption", "method": {"name": "r²SCAN by independent particles, moved to HSE06's gap, without excitons, local fields, phonons or spin–orbit coupling", "program": "our DFT code", "known_error": "We have no test on magnets or with 4f electrons held in the core, and in our tests on 54 other crystals with direct gaps over 1.2 eV, it missed the refractive index measured below the gap by 3% on average."}, "notes": ["The onsets share the error of HSE06's gap. In our tests on nine magnetic oxides of copper, HSE06's gap was always wider than the measured one, by 1.4 eV on average.", "The remaining notes are on the crystal's structure and ground state.", "Nd is calculated as trivalent, with its 4f electrons held in the core, so their moment and levels are left out. Its PAW file is pslibrary's, regenerated with an added f projector that was set by agreement with VASP.", "r²SCAN can choose the wrong magnetic order, or give one to a crystal that really has none."], "caution": "Some of these results are doubtful; see the notes after them.", "values": {"refractive_index_at_long_wavelengths": 2.31, "electronic_permittivity": 5.35, "refractive_index_at_589_nm": 2.52, "refractive_index_at_589_nm_by_polarisation": {"across c": 2.67, "along c": 2.2}, "birefringence_at_long_wavelengths": 0.29, "birefringence_at_589_nm": 0.472, "abbe_number": null, "onset_of_direct_absorption_at_1_per_μm_eV": 2.8, "onset_above_band_gap_eV": 0.5, "onset_of_direct_absorption_at_10_per_μm_eV": 2.87, "direct_absorption_at_589_nm_per_μm": 0, "efficiency_of_an_ideal_solar_cell_0.5_μm_thick_by_direct_absorption_percent": 5.6}, "structure": {"cell": {"a": 3.962, "c": 11.982}, "sites": [["Ba", "2g", 0, 0, 0.3049], ["Nd", "1a", 0, 0, 0], ["Cu", "2h", 0.5, 0.5, 0.1406], ["Nb", "1d", 0.5, 0.5, 0.5], ["O", "2e", 0, 0.5, 0.5], ["O", "2h", 0.5, 0.5, 0.3363], ["O", "4i", 0, 0.5, 0.1268]], "relaxed_in": "r²SCAN", "starting_structure": "a calculated one from the Materials Project"}, "ground_state": {"method": "r²SCAN", "program": "our DFT code", "energy_above_hull_meV_per_atom": 0, "magnetic_order_without_4f_moments": "antiferromagnetic"}, "notes_on_the_results": {"notes": ["Every transition is moved up by 1.78 eV, which makes the least direct gap 2.80 eV, as in HSE06. The band gap in HSE06 is 2.30 eV, and without phonons nothing is absorbed between the two.", "The transition across r²SCAN's least direct gap is weak: its Kane energy 2|p|²/m is 0.09 eV, as a mean over polarisations (0.13 across c and 0.01 along c). That is summed over the 2 transitions within about 0.03 eV of the lowest. No transition at that point up to 3.0 eV higher has a mean Kane energy of 1 eV. But absorption is strong just above that gap, so the transition across the least direct gap doesn't describe the edge.", "Up to 10 eV, the mean ε₂, smoothed, has peaks of 8.9 at 3.1 eV and 5.0 at 7.1 eV.", "The mean index rises by 0.2918 from 656 to 486 nm, for an Abbe number of 5.2, which doesn't count, since with phonons the crystal would absorb some of that light across its indirect gap.", "Sunlight (AM1.5G) offers 8.9 mA/cm² above the band gap of 2.30 eV, of which a film 500 nm thick on a mirror, with no reflection at its front, absorbs 3.1 by direct transitions. With only the radiative loss of a perfect absorber with that gap, a film's efficiency would be 5.6%. With so indirect a gap a real film also absorbs with a phonon's help, as silicon does, and could be far more efficient. That is as uncertain as the absorption near the edge.", "The shift exceeds the gap that it corrects, so the strength of the absorption near the edge is uncertain. Where that absorption is strong, the index is uncertain too, even at long wavelengths. In a magnet one shift for all transitions is crude, and those within an ion's own shell, which colour many such crystals, are missing. The 4f electrons of Nd are held in the core, so every transition from or to them is missing, and the real crystal can absorb light below these onsets.", "The remaining notes are on the crystal's structure and ground state.", "Without a U, the gap in r²SCAN of a compound with moments on an open d shell can be several times too narrow."]}, "run_times": {"this_property": ["Our DFT code, HSE06 single point with band energies (28 atoms, 18 k-points, bands at 6 k-points, spin-polarised): 7.1 min on 16 vCPUs (AMD EPYC).", "Our DFT code, r²SCAN single point with independent-particle optics, 2 runs (28 atoms, 100 k-points, spin-polarised): 37 s (1 k-point for the optics, 76 empty bands) and 19 min (122 empty bands) on 16 vCPUs (AMD EPYC).", "Together these used 7.1 vCPU-hours."]}}